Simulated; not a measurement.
{"formula": "Al2CO", "space_group": "Pna2_1", "property": "electric field gradients and quadrupole couplings", "method": {"name": "r²SCAN", "program": "dft", "known_error": "In our tests on 74 crystals, 83 quadrupole couplings of various elements lay typically 10% from the measured ones, and within 25% four times in five, though small ones can be far off."}, "notes": ["The gradients are for atoms at rest. Vzz is the tensor's principal value of largest size. A coupling is the size of eQVzz/h, for the isotope's tabulated quadrupole moment Q (Stone, IAEA, INDC(NDS)-0833, 2021). A site's number counts its element's sites in the structure's order.", "The remaining notes are on the crystal's structure and ground state.", "The gap in r²SCAN is typically 20 to 30% too narrow, by our tests."], "values": {"sites": {"Al1": {"Vzz_1e21_V_per_m2": -6.17, "asymmetry": 0.41, "Vzz_axis": "at 31° to its shortest bond (to C)", "isotope": "27Al", "quadrupole_coupling_size_MHz": 21.9, "highest_NQR_line_MHz": 6.35}, "Al2": {"Vzz_1e21_V_per_m2": -6.03, "asymmetry": 0.46, "Vzz_axis": "at 32° to its shortest bond (to C)", "isotope": "27Al", "quadrupole_coupling_size_MHz": 21.4, "highest_NQR_line_MHz": 6.17}, "C": {"Vzz_1e21_V_per_m2": -0.4, "asymmetry": 0.22}, "O": {"Vzz_1e21_V_per_m2": 0.58, "asymmetry": 0.39, "isotope": "17O", "quadrupole_coupling_size_MHz": 0.36, "highest_NQR_line_MHz": 0.105}}}, "structure": {"cell": {"a": 5.603, "b": 6.259, "c": 5.073}, "sites": [["Al", "4a", 0.0771, 0.1336, 0], ["Al", "4a", 0.0805, 0.618, 0.0049], ["C", "4a", 0.1015, 0.6236, 0.3842], ["O", "4a", 0.0795, 0.1239, 0.3819]], "relaxed_in": "r²SCAN", "starting_structure": "a calculated one from the Alexandria database"}, "ground_state": {"method": "r²SCAN", "program": "dft", "energy_above_hull_meV_per_atom": 82, "magnetic_order": "none"}, "notes_on_the_results": {"notes": ["By Löwdin's projections, Al1's p orbital along the axis of Vzz holds 0.56 electrons, and the two across it 0.40 each on average; Al2's p orbital along the axis of Vzz holds 0.55 electrons, and the two across it 0.39 each on average. These counts move charge from anions to cations, so they compare only between sites with like neighbours, and to about 0.03 electron. In our tests an imbalance of under 0.2 electron followed the gradient poorly."]}, "run_times": {"this_property": ["r²SCAN single point with electric field gradients (16 atoms, 240 k-points): 14 s on 4 vCPUs (AMD EPYC).", "r²SCAN single point (16 atoms, 240 k-points): 16 s on 4 vCPUs (AMD EPYC).", "Together these used 2.0 vCPU-minutes."]}}